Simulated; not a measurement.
{"material": "amorphous SiO₂/largely crystalline HfO₂ with an oxide layer of 50% Ca and 50% Pr", "family": "dipole layers between amorphous silica and largely crystalline hafnia", "design": {"dopant": "Pr", "codopant": "Ca", "share": 50}, "added_cations_1e14_per_cm2": {"Ca": 3.63, "Pr": 3.63}, "method": "Learned potentials made this structure. NEP89 quenched the two films, and PET-MAD relaxed them, and then, with every mass set to 25 u, melted the middle of the stack at 5000 K, held it at 3200 K for 4.5 ps, cooled it to 1400 K in 9 ps and then to 100 K, and relaxed it. r²SCAN in our DFT code at 500 eV (PAW, Γ point, dipole correction) then relaxed it for up to 12 steps, towards 0.12 eV/Å. Atoms tagged 0 stayed where the potentials put them, and those tagged 2 moved as one body. The undoped stacks' and crystalline oxides' values were calculated beforehand in our DFT code, with the same PAW files. A threshold shift is the vacuum step of a blank, which is the same stack with a layer of HfO₂, less this stack's. The learned potential is poor for open 4f shells, so it melted La in place of Pr, and only the DFT relaxation tells the two apart. There Pr is trivalent, with its 4f electrons held in the core, so their levels are left out of the gap.", "check_against_measurements": "This method missed its check: for six elements, differences between mean shifts were 0.32 V off, where 0.25 was allowed and predicting no change gives 0.44. That supports a large change's direction, and not its size. The other quantities are unchecked. No measured shift was compared for Ca. No measured shift was compared for Pr.", "limits": "There is no silicon channel, gate metal or fixed charge, and the layer was put at the interface by hand. The potentials have no explicit long-range electrostatics. PET-MAD's energies favour large dipoles more than r²SCAN's do, so it probably exaggerates differences between layers. The slab's free faces can set its gap. The melt's height is fixed by an assumed volume for each oxide, which the added thickness mostly repeats.", "note": "This is one small glass. Its step scatters from glass to glass by 0.6 to 1.2 V, depending on the layer, so only the mean of many is a prediction. A state's shares are as our DFT code divides it among the atoms, and another division would give other shares.", "caution": "Some of these results are doubtful; see the notes after them.", "zero_of_the_shifts": "The blank only adds HfO₂ to HfO₂, which should shift nothing, yet its vacuum step lies 0.26 ± 0.05 V from that of the stack with no layer, for an unknown cause. So the zero of these shifts is unsure by about that much, and those from the blank were mostly more negative than the measured ones.", "threshold_shift_of_all_cells_V": {"mean": -0.807, "standard_error": 0.086, "cells": 125, "mean_from_the_stack_with_no_layer": -0.549}, "r2SCAN": {"vacuum_step_hafnia_less_silica_eV": 1.981, "slab_gap_eV": 2.328, "highest_filled_state_shares": {"Si": 0.0, "O": 0.95, "Hf": 0.04, "Pr": 0.0, "Ca": 0.0}, "lowest_empty_state_shares": {"Si": 0.25, "O": 0.7, "Hf": 0.0, "Pr": 0.0, "Ca": 0.05}, "threshold_shift_V": -3.489, "largest_force_left_eV_per_angstrom": 0.093, "dopants": {"Ca": {"effective_coordination_number": 4.88, "oxygen_bond_angstrom": 2.341, "share_of_its_oxygens_on_Si": 0.75, "share_of_its_oxygens_on_Hf": 0.35}, "Pr": {"effective_coordination_number": 5.71, "oxygen_bond_angstrom": 2.422, "share_of_its_oxygens_on_Si": 0.27, "share_of_its_oxygens_on_Hf": 0.73}}, "Si_O_Si_bridges": 42, "oxygens_on_one_Si": 12, "O_O_bonds": 0}, "structure_from_the_learned_potentials": {"cell_angstrom": [10.5, 10.5, 29.0], "elements": "Si O O O O O O Si O Si O O Si O Si Si O O O O O O O Si O Si Si Si O Si O O Si O Si O O O Si Si O O O O O O Si Si O O O O O O Si Si O O O O O Si Si O O O O Si O Si O Si O Hf Hf O Hf Hf Hf O O Hf Hf O O Hf Hf O Hf O O O O O O O Hf O Hf Hf O O O Hf O O O O O O Hf O O Hf O O O Hf O O O Hf O O O Hf O Hf O O O O O O O Hf Hf O Hf Hf O O O O Pr O Pr O O Ca O O Pr Ca Pr O O O Ca Ca O O", "tags": "000101010101000101100110101010011100000101101001111000110010110010111110122221212221221211212122211112212211221111111222222112211121212112212111111111111111111111", "positions_angstrom": [[4.192, 7.309, 6.241], [10.113, 2.678, 6.917], [5.676, 0.878, 5.119], [2.54, 5.86, 10.587], [7.445, 2.252, 6.624], [3.766, 3.401, 10.101], [2.158, 2.069, 6.395], [5.316, 9.984, 10.976], [2.629, 6.923, 6.013], [2.663, 0.3, 12.385], [1.363, 6.406, 8.341], [4.502, 5.075, 12.171], [7.486, 5.762, 8.575], [6.693, 7.176, 8.462], [5.198, 10.013, 5.938], [8.202, 0.276, 9.805], [8.448, 8.192, 6.374], [7.684, 4.951, 9.984], [8.336, 4.942, 12.678], [10.499, 6.681, 5.974], [5.989, 3.708, 5.251], [1.003, 2.625, 15.197], [0.33, 7.347, 10.67], [3.377, 1.341, 7.191], [9.595, 8.908, 13.044], [1.363, 6.176, 6.714], [10.107, 10.326, 12.416], [5.959, 2.256, 6.001], [2.998, 4.04, 14.373], [1.162, 3.162, 7.077], [6.44, 9.789, 6.959], [9.245, 3.028, 11.203], [1.071, 6.185, 9.938], [9.167, 0.1, 11.046], [8.837, 1.728, 7.222], [5.156, 6.067, 5.881], [8.263, 9.516, 8.777], [6.666, 4.734, 7.621], [5.213, 7.354, 9.079], [0.31, 3.447, 11.297], [4.788, 8.552, 5.335], [8.672, 4.484, 15.457], [4.916, 5.859, 9.676], [4.737, 2.256, 7.101], [6.536, 0.416, 10.216], [1.644, 3.34, 8.632], [6.424, 5.077, 6.027], [4.924, 10.036, 13.869], [5.734, 9.522, 12.466], [5.307, 1.033, 14.232], [0.854, 3.794, 12.785], [8.926, 6.031, 7.892], [8.643, 1.626, 8.829], [3.774, 10.405, 6.607], [1.859, 3.018, 13.891], [7.95, 4.015, 11.405], [4.245, 7.67, 7.838], [7.83, 5.786, 5.526], [5.134, 8.611, 10.101], [1.404, 4.589, 6.39], [7.917, 6.853, 14.247], [7.838, 5.217, 14.34], [8.938, 6.659, 6.381], [8.978, 0.225, 6.609], [1.212, 10.256, 11.942], [2.813, 1.052, 8.688], [0.288, 4.786, 10.383], [2.469, 2.419, 9.637], [1.35, 2.254, 10.783], [3.906, 5.067, 10.724], [2.631, 1.789, 13.067], [8.029, 9.513, 7.167], [6.153, 9.658, 18.131], [9.598, 1.522, 23.454], [4.35, 9.356, 22.354], [0.851, 7.917, 23.878], [6.099, 1.521, 23.455], [10.035, 1.206, 15.55], [9.598, 6.772, 23.453], [4.356, 9.646, 20.186], [2.6, 8.239, 22.061], [7.848, 9.359, 22.357], [2.599, 6.769, 23.451], [4.254, 4.29, 20.224], [0.846, 5.476, 23.82], [0.849, 4.105, 22.352], [9.747, 5.533, 19.711], [7.844, 5.478, 23.827], [0.76, 8.309, 18.747], [0.896, 9.587, 20.299], [7.85, 2.671, 23.881], [9.449, 7.117, 18.51], [6.099, 2.991, 22.065], [3.347, 9.78, 13.439], [7.85, 7.92, 23.881], [4.348, 7.917, 23.879], [7.848, 4.108, 22.355], [0.881, 6.841, 20.171], [7.9, 8.512, 18.317], [6.086, 0.484, 19.66], [7.835, 9.572, 20.194], [2.599, 2.989, 22.06], [4.347, 2.668, 23.879], [2.543, 5.691, 19.686], [7.844, 0.229, 23.829], [9.587, 0.27, 21.87], [4.405, 1.642, 20.073], [3.786, 6.66, 15.764], [0.851, 2.667, 23.878], [2.594, 0.265, 21.869], [0.99, 2.917, 18.546], [7.876, 4.735, 20.098], [6.617, 7.012, 18.541], [2.682, 0.327, 19.736], [2.025, 6.867, 17.934], [2.672, 1.743, 18.183], [10.483, 9.813, 15.639], [0.85, 9.355, 22.353], [9.598, 8.243, 22.066], [6.094, 0.268, 21.869], [0.846, 0.226, 23.822], [4.349, 4.106, 22.352], [2.596, 5.514, 21.868], [7.889, 1.6, 19.508], [6.265, 4.801, 14.39], [6.099, 6.769, 23.454], [6.093, 5.518, 21.867], [5.954, 5.561, 19.686], [10.122, 1.753, 17.641], [9.705, 9.636, 18.341], [4.349, 0.226, 23.825], [4.223, 6.753, 19.591], [6.1, 8.242, 22.066], [5.754, 1.721, 17.861], [9.587, 5.518, 21.868], [4.316, 2.957, 18.571], [9.561, 0.549, 19.726], [9.599, 2.993, 22.066], [2.599, 1.52, 23.452], [9.381, 8.299, 15.019], [4.349, 5.475, 23.824], [7.959, 8.763, 16.349], [10.048, 4.382, 18.096], [0.813, 1.588, 20.019], [1.776, 5.533, 16.008], [5.8, 4.35, 18.124], [5.076, 6.746, 14.049], [9.952, 1.016, 13.464], [6.619, 3.145, 11.493], [10.056, 6.647, 12.573], [0.23, 6.87, 14.861], [3.892, 0.35, 11.158], [7.92, 3.256, 17.45], [5.046, 3.158, 13.433], [4.278, 8.113, 17.721], [2.41, 9.464, 18.234], [0.909, 4.267, 20.222], [5.283, 9.009, 15.041], [6.027, 2.843, 9.431], [6.467, 0.247, 16.17], [8.146, 1.59, 15.824], [2.598, 4.282, 18.111]]}, "structure_after_r2SCAN": {"cell_angstrom": [10.5, 10.5, 29.0], "elements": "Si O O O O O O Si O Si O O Si O Si Si O O O O O O O Si O Si Si Si O Si O O Si O Si O O O Si Si O O O O O O Si Si O O O O O O Si Si O O O O O Si Si O O O O Si O Si O Si O Hf Hf O Hf Hf Hf O O Hf Hf O O Hf Hf O Hf O O O O O O O Hf O Hf Hf O O O Hf O O O O O O Hf O O Hf O O O Hf O O O Hf O O O Hf O Hf O O O O O O O Hf Hf O Hf Hf O O O O Pr O Pr O O Ca O O Pr Ca Pr O O O Ca Ca O O", "tags": "000101010101000101100110101010011100000101101001111000110010110010111110122221212221221211212122211112212211221111111222222112211121212112212111111111111111111111", "positions_angstrom": [[4.192, 7.309, 6.241], [10.113, 2.678, 6.917], [5.676, 0.878, 5.119], [2.541, 5.841, 10.605], [7.445, 2.252, 6.624], [3.769, 3.412, 10.111], [2.158, 2.069, 6.395], [5.39, 9.974, 10.965], [2.629, 6.923, 6.013], [2.775, 0.321, 12.34], [1.363, 6.406, 8.341], [4.65, 5.184, 12.105], [7.486, 5.762, 8.575], [6.693, 7.176, 8.462], [5.198, 10.013, 5.938], [8.26, 0.277, 9.809], [8.448, 8.192, 6.374], [7.682, 4.927, 9.954], [8.451, 4.974, 12.579], [10.499, 6.681, 5.974], [5.989, 3.708, 5.251], [1.212, 2.699, 15.124], [0.35, 7.368, 10.616], [3.377, 1.341, 7.191], [9.75, 8.951, 12.945], [1.363, 6.176, 6.714], [10.279, 10.36, 12.329], [5.959, 2.256, 6.001], [3.149, 4.094, 14.18], [1.162, 3.162, 7.077], [6.44, 9.789, 6.959], [9.273, 3.006, 11.151], [1.083, 6.178, 9.936], [9.295, 0.109, 10.98], [8.837, 1.728, 7.222], [5.156, 6.067, 5.881], [8.263, 9.516, 8.777], [6.666, 4.734, 7.621], [5.213, 7.354, 9.079], [0.326, 3.443, 11.272], [4.788, 8.552, 5.335], [8.923, 4.516, 15.304], [4.889, 5.85, 9.605], [4.737, 2.256, 7.101], [6.604, 0.411, 10.227], [1.644, 3.34, 8.632], [6.424, 5.077, 6.027], [5.03, 10.086, 13.833], [5.8, 9.457, 12.436], [5.457, 1.089, 14.071], [0.941, 3.832, 12.711], [8.926, 6.031, 7.892], [8.643, 1.626, 8.829], [3.774, 10.405, 6.607], [1.993, 3.072, 13.778], [8.006, 4.01, 11.377], [4.245, 7.67, 7.838], [7.83, 5.786, 5.526], [5.169, 8.613, 10.082], [1.404, 4.589, 6.39], [8.118, 6.892, 14.128], [8.03, 5.255, 14.264], [8.938, 6.659, 6.381], [8.978, 0.225, 6.609], [1.371, 10.228, 11.82], [2.813, 1.052, 8.688], [0.288, 4.784, 10.346], [2.474, 2.423, 9.641], [1.328, 2.233, 10.74], [3.932, 5.091, 10.723], [2.73, 1.834, 12.94], [8.029, 9.513, 7.167], [6.472, 9.777, 17.89], [9.957, 1.628, 23.162], [4.71, 9.461, 22.06], [1.211, 8.022, 23.585], [6.458, 1.626, 23.162], [10.321, 1.233, 15.473], [9.957, 6.877, 23.16], [4.696, 9.752, 19.883], [2.959, 8.345, 21.768], [8.207, 9.464, 22.064], [2.959, 6.874, 23.158], [4.615, 4.401, 19.927], [1.205, 5.582, 23.527], [1.208, 4.211, 22.059], [10.111, 5.659, 19.411], [8.203, 5.584, 23.534], [1.096, 8.443, 18.459], [1.236, 9.714, 19.997], [8.21, 2.776, 23.588], [9.782, 7.238, 18.196], [6.459, 3.097, 21.772], [3.447, 9.846, 13.436], [8.21, 8.025, 23.588], [4.708, 8.023, 23.586], [8.207, 4.214, 22.062], [1.218, 6.971, 19.882], [8.213, 8.634, 18.086], [6.424, 0.6, 19.413], [8.185, 9.68, 19.91], [2.959, 3.094, 21.767], [4.706, 2.773, 23.586], [2.898, 5.819, 19.426], [8.204, 0.335, 23.536], [9.946, 0.375, 21.577], [4.746, 1.76, 19.792], [4.106, 6.709, 15.553], [1.211, 2.773, 23.586], [2.954, 0.37, 21.576], [1.348, 3.033, 18.294], [8.242, 4.842, 19.744], [6.946, 7.127, 18.244], [3.03, 0.445, 19.456], [2.38, 6.998, 17.682], [3.017, 1.869, 17.897], [10.854, 9.842, 15.435], [1.209, 9.461, 22.06], [9.957, 8.349, 21.772], [6.454, 0.374, 21.576], [1.205, 0.332, 23.529], [4.708, 4.212, 22.059], [2.955, 5.62, 21.575], [8.236, 1.713, 19.272], [6.461, 4.853, 14.312], [6.459, 6.874, 23.161], [6.452, 5.623, 21.574], [6.305, 5.674, 19.399], [10.419, 1.839, 17.484], [10.03, 9.756, 18.052], [4.709, 0.331, 23.532], [4.579, 6.858, 19.332], [6.46, 8.347, 21.773], [6.122, 1.856, 17.601], [9.946, 5.624, 21.575], [4.667, 3.077, 18.299], [9.929, 0.666, 19.456], [9.958, 3.098, 21.772], [2.959, 1.625, 23.159], [9.689, 8.37, 14.91], [4.708, 5.58, 23.531], [8.224, 8.931, 16.106], [10.447, 4.518, 17.789], [1.186, 1.714, 19.763], [2.102, 5.624, 15.843], [6.146, 4.473, 17.828], [5.446, 6.88, 13.897], [10.205, 1.087, 13.332], [6.671, 3.148, 11.491], [10.165, 6.637, 12.549], [0.483, 6.892, 14.689], [3.998, 0.358, 11.115], [8.244, 3.337, 17.336], [5.178, 3.248, 13.443], [4.605, 8.239, 17.494], [2.742, 9.603, 17.943], [1.27, 4.386, 19.925], [5.45, 9.092, 15.001], [6.036, 2.835, 9.488], [6.758, 0.366, 15.968], [8.457, 1.653, 15.656], [2.954, 4.406, 17.824]]}, "notes_on_the_results": {"known_limit": "Where our DFT code holds a lanthanide's 4f shell in the core, it uses pslibrary's PAW files with an added f projector. That projector was set by agreement with VASP, so a repeat in VASP isn't wholly independent. "}, "run_times": ["melt and quench of 2 cells with the learned potential PET-MAD, 64 runs (162 atoms): 2,072 to 5,404 s each on 4 vCPUs (AMD EPYC, Intel Xeon).", "r²SCAN relaxation in our DFT code, 126 runs (162 atoms): 146 to 1,388 s each on 16 vCPUs (AMD EPYC, Intel Xeon).", "HSE06 single point in our DFT code, 4 runs (162 atoms): 453 to 1,267 s each on 16 vCPUs (AMD EPYC, Intel Xeon)."]}